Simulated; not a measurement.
{"formula": "La3ZnAlS7", "space_group": "P6_3", "property": "phonon spectrum", "method": {"name": "harmonic phonons by finite displacements in r²SCAN", "program": "The DFT code for the forces and phonopy 4.13 for the interpolation, with our own scripts for the force constants and sums", "known_error": "In our tests of r²SCAN on insulators without moments, the highest optical frequency at Γ, without any longitudinal shift, was typically 1.3% from the measured one (91 crystals) and the entropy at 298 K 1.2% (62), with nine in ten within about 6 and 4%, but one soft polar mode was 30% too low."}, "notes": ["The force constants are from frozen waves at 4 distinct wavevectors, on a superlattice that is at least 12 Å across.", "The LO–TO splitting is from Born charges and ε∞ found by perturbation theory with r²SCAN.", "The optical frequencies at Γ are without the shift of the longitudinal modes.", "The sums over the modes are given whether or not the crystal survives to each temperature, and leave out anharmonicity and thermal expansion.", "An instability between the calculated wavevectors could be missed, as could a weak one to a uniform strain.", "The Debye temperature is that of a Debye spectrum with the same mean frequency, and can lie far from the usual one, which rests on the sound waves.", "The dispersion's lines are in the reciprocal axes of the conventional cell, and run from Γ up to the wave that doubles the primitive cell. A point with * is interpolated, which is least sure for the lowest branches, and can make a real mode imaginary. At ζ = 0 the longitudinal modes have their shift for that direction.", "The remaining notes are on the crystal's structure and ground state.", "The gap in r²SCAN is typically 20 to 30% too narrow, by our tests."], "caution": "The crystal's structure or ground state is in some doubt; see the notes after the results.", "structure": {"cell": {"a": 10.277, "c": 6.118}, "sites": [["La", "6c", 0.1377, 0.3752, 0], ["Zn", "2a", 0, 0, 0.0635], ["Al", "2b", "1/3", "2/3", 0.4189], ["S", "2b", "1/3", "2/3", 0.7827], ["S", "6c", 0.0927, 0.2486, 0.5334], ["S", "6c", 0.1037, 0.5831, 0.2723]], "relaxed_in": "r²SCAN", "starting_structure": "a calculated one from the Materials Project"}, "values": {"has_imaginary_modes": false, "highest_frequency_cm-1": 487, "optical_frequencies_at_gamma_cm-1": [44, 59, 71, 71, 76, 76, 82, 85, 85, 89, 98, 98, 101, 101, 110, 111, 111, 122, 122, 133, 138, 138, 138, 150, 150, 151, 152, 152, 167, 174, 181, 181, 190, 190, 193, 193, 194, 195, 206, 211, 211, 213, 213, 220, 226, 229, 229, 240, 240, 260, 260, 264, 280, 284, 284, 311, 327, 346, 346, 349, 351, 353, 353, 421, 421, 437, 437, 466, 471], "highest_longitudinal_frequency_at_gamma_cm-1": 487, "frequencies_at_zone_boundary_cm-1": {"M": [39, 45, 47, 48, 57, 69, 74, 75, 78, 82, 84, 88, 88, 91, 92, 98, 105, 106, 106, 113, 113, 125, 132, 135, 137, 142, 150, 150, 152, 155, 164, 168, 170, 180, 185, 187, 191, 193, 194, 197, 198, 201, 209, 212, 213, 216, 219, 223, 233, 235, 250, 255, 260, 263, 269, 282, 284, 299, 315, 327, 339, 346, 347, 354, 355, 357, 421, 434, 438, 442, 468, 469], "A": [56, 56, 57, 57, 63, 63, 70, 70, 75, 75, 84, 84, 98, 98, 104, 104, 108, 108, 115, 115, 116, 116, 122, 122, 142, 142, 147, 147, 159, 159, 165, 165, 175, 175, 183, 183, 184, 184, 191, 191, 209, 209, 217, 217, 217, 217, 218, 218, 236, 236, 240, 240, 273, 273, 273, 273, 278, 278, 319, 319, 346, 346, 346, 346, 355, 355, 428, 428, 429, 429, 484, 484], "L": [57, 57, 61, 61, 67, 67, 70, 70, 81, 81, 86, 86, 89, 89, 96, 96, 109, 109, 115, 115, 118, 118, 124, 124, 146, 146, 147, 147, 158, 158, 168, 168, 174, 174, 180, 180, 184, 184, 195, 195, 202, 202, 209, 209, 216, 216, 225, 225, 239, 239, 243, 243, 267, 267, 275, 275, 280, 280, 320, 320, 344, 344, 346, 346, 357, 357, 429, 429, 430, 430, 482, 482]}, "dispersion_cm-1": {"(ζ, 0, 0)": {"ζ = 0": [0, 0, 0, 44, 59, 71, 71, 76, 76, 82, 85, 85, 89, 98, 99, 101, 101, 110, 111, 111, 122, 122, 133, 138, 138, 142, 150, 150, 151, 152, 167, 168, 174, 181, 181, 190, 190, 193, 194, 194, 195, 206, 211, 211, 213, 214, 220, 226, 229, 240, 240, 260, 260, 264, 270, 280, 284, 298, 311, 327, 346, 346, 349, 351, 353, 358, 421, 437, 437, 442, 466, 471], "ζ = 1/4*": [25, 27, 41, 48, 58, 67, 71, 74, 75, 81, 83, 87, 89, 94, 97, 101, 103, 107, 109, 112, 121, 124, 133, 135, 137, 142, 149, 151, 153, 153, 165, 168, 172, 180, 184, 188, 190, 192, 194, 196, 196, 204, 210, 211, 213, 215, 219, 224, 230, 238, 245, 259, 260, 263, 270, 281, 284, 298, 313, 327, 342, 346, 347, 354, 354, 358, 421, 435, 438, 442, 467, 470], "ζ = 1/2": [39, 45, 47, 48, 57, 69, 74, 75, 78, 82, 84, 88, 88, 91, 92, 98, 105, 106, 106, 113, 113, 125, 132, 135, 137, 142, 150, 150, 152, 155, 164, 168, 170, 180, 185, 187, 191, 193, 194, 197, 198, 201, 209, 212, 213, 216, 219, 223, 233, 235, 250, 255, 260, 263, 269, 282, 284, 299, 315, 327, 339, 346, 347, 354, 355, 357, 421, 434, 438, 442, 468, 469]}, "(ζ, ζ, 0)": {"ζ = 0": [0, 0, 0, 44, 59, 71, 71, 76, 76, 82, 85, 85, 89, 98, 99, 101, 101, 110, 111, 111, 122, 122, 133, 138, 138, 142, 150, 150, 151, 152, 167, 168, 174, 181, 181, 190, 190, 193, 194, 194, 195, 206, 211, 211, 213, 214, 220, 226, 229, 240, 240, 260, 260, 264, 270, 280, 284, 298, 311, 327, 346, 346, 349, 351, 353, 358, 421, 437, 437, 442, 466, 471], "ζ = 1/3*": [39, 49, 54, 54, 60, 60, 63, 77, 77, 85, 85, 88, 91, 93, 93, 98, 104, 104, 111, 113, 113, 117, 132, 134, 134, 147, 147, 148, 153, 153, 164, 169, 169, 181, 186, 186, 191, 191, 194, 197, 200, 200, 210, 211, 211, 217, 221, 225, 230, 230, 256, 256, 257, 265, 265, 284, 284, 299, 315, 327, 341, 341, 352, 352, 356, 356, 421, 436, 436, 442, 469, 469], "ζ = 1/2": [39, 45, 47, 48, 57, 69, 74, 75, 78, 82, 84, 88, 88, 91, 92, 98, 105, 106, 106, 113, 113, 125, 132, 135, 137, 142, 150, 150, 152, 155, 164, 168, 170, 180, 185, 187, 191, 193, 194, 197, 198, 201, 209, 212, 213, 216, 219, 223, 233, 235, 250, 255, 260, 263, 269, 282, 284, 299, 315, 327, 339, 346, 347, 354, 355, 357, 421, 434, 438, 442, 468, 469]}, "(0, 0, ζ)": {"ζ = 0": [0, 0, 0, 47, 59, 71, 71, 76, 76, 82, 85, 85, 89, 98, 98, 101, 101, 110, 111, 111, 122, 122, 138, 138, 138, 139, 150, 150, 152, 152, 163, 174, 181, 181, 190, 190, 193, 193, 193, 194, 203, 211, 211, 213, 213, 214, 220, 226, 229, 229, 240, 240, 260, 260, 280, 283, 284, 284, 311, 328, 346, 346, 350, 351, 353, 353, 421, 421, 437, 437, 471, 487], "ζ = 1/4*": [35, 36, 52, 62, 64, 65, 65, 71, 72, 78, 81, 82, 88, 101, 103, 104, 104, 105, 110, 112, 122, 122, 134, 138, 142, 144, 147, 152, 153, 156, 158, 173, 174, 176, 183, 186, 187, 189, 190, 193, 209, 211, 212, 214, 215, 216, 219, 224, 232, 233, 238, 247, 260, 270, 276, 278, 282, 282, 314, 325, 345, 346, 350, 350, 353, 353, 423, 424, 434, 434, 476, 487], "ζ = 1/2": [56, 56, 57, 57, 63, 63, 70, 70, 75, 75, 84, 84, 98, 98, 104, 104, 108, 108, 115, 115, 116, 116, 122, 122, 142, 142, 147, 147, 159, 159, 165, 165, 175, 175, 183, 183, 184, 184, 191, 191, 209, 209, 217, 217, 217, 217, 218, 218, 236, 236, 240, 240, 273, 273, 273, 273, 278, 278, 319, 319, 346, 346, 346, 346, 355, 355, 428, 428, 429, 429, 484, 484]}}, "density_of_states": {"bin_width_cm-1": 25, "percent_of_modes": [0, 2, 9, 10, 10, 7, 8, 11, 10, 5, 5, 4, 2, 5, 4, 0, 1, 5, 1, 2]}, "mean_frequency_cm-1": 202, "mean_frequency_by_element_cm-1": {"La": 104, "Zn": 156, "Al": 336, "S": 231}, "debye_temperature_of_the_mean_frequency_K": 388, "widest_gap_cm-1": 63, "branch_groups": [{"branches": 58, "range_cm-1": [0, 299], "kinetic_energy_percent": {"S": 57, "La": 31}}, {"branches": 2, "range_cm-1": [311, 328], "kinetic_energy_percent": {"S": 99}}, {"branches": 6, "range_cm-1": [339, 358], "kinetic_energy_percent": {"S": 77, "Zn": 22}}, {"branches": 4, "range_cm-1": [421, 442], "kinetic_energy_percent": {"Al": 59, "S": 40}}, {"branches": 2, "range_cm-1": [466, 487], "kinetic_energy_percent": {"Al": 63, "S": 37}}], "zero_point_energy_meV_per_atom": 37.6, "vibrational_free_energy_meV_per_atom": {"50 K": 37, "100 K": 34, "200 K": 16, "298 K": -11, "600 K": -137, "1000 K": -362}, "vibrational_entropy_J_per_K_mol_atoms": {"50 K": 3.3, "100 K": 10.3, "200 K": 22.3, "298 K": 31.0, "600 K": 47.5, "1000 K": 60.1}, "isochoric_heat_capacity_J_per_K_mol_atoms": {"50 K": 6.4, "100 K": 13.9, "200 K": 20.5, "298 K": 22.7, "600 K": 24.3, "1000 K": 24.7}, "isochoric_specific_heat_at_298_K_J_per_g_K": 0.371, "mean_on_site_force_constant_N_per_m": {"La": 109, "Zn": 138, "Al": 212, "S": 117}, "rms_displacement_along_one_axis_at_298_K_Å": {"La": 0.092, "Zn": 0.116, "Al": 0.091, "S": 0.097}, "rms_displacement_along_one_axis_at_0_K_Å": {"La": 0.038, "Zn": 0.049, "Al": 0.051, "S": 0.053}, "rms_displacement_by_axis_at_298_K_Å": {"La": {"c": 0.101, "perpendicular to c": 0.088}, "Zn": {"c": 0.149, "perpendicular to c": 0.096}, "Al": {"c": 0.083, "perpendicular to c": 0.095}, "S": {"c": 0.103, "perpendicular to c": 0.093}}}, "ground_state": {"method": "r²SCAN", "program": "dft", "energy_above_hull_meV_per_atom": 7, "magnetic_order": "none"}, "notes_on_the_results": {"notes": ["The zone's boundary is listed only where a wave doubles the cell. The softest mode there has 55% of its kinetic energy on Zn, 25% on La and 19% on S. Zn moves furthest.", "The remaining notes are on the crystal's structure and ground state.", "The crystal's relaxation moved far from the starting structure."]}, "run_times": {"this_property": ["r²SCAN single point (24 atoms, 72 k-points): 69 s on 4 vCPUs (AMD EPYC).", "r²SCAN single point, 108 runs: from 28 s (24 atoms, 72 k-points) to 2.4 min (48 atoms, 36 k-points) on 16 vCPUs, summing to 1.9 h.", "r²SCAN DFPT permittivity and Born charges with their ground state (24 atoms, 45 k-points, further k-points of its own for the field's response): 53 s on 16 vCPUs (AMD EPYC).", "phonopy, phonon spectrum and thermal properties from given force constants (24 atoms): 4 s on 4 vCPUs (AMD EPYC).", "phonopy, phonon density of states from given force constants (24 atoms): 3 s on 4 vCPUs (AMD EPYC).", "phonopy, phonon dispersion from given force constants (24 atoms): 1 s on 4 vCPUs (AMD EPYC).", "Together these used 30 vCPU-hours."]}}